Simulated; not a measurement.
{"formula": "Mg2TeSe", "space_group": "I-42d", "property": "doping limits", "method": {"name": "r²SCAN+rVV10 supercells of the charged native defects, at one k-point, corrected for their size, and set against HSE06's band edges", "program": "VASP 6.6.1, with our DFT code for the band edges and the permittivity, and pydefect 0.10.1 for the correction", "known_error": "Where two crystals' limits differed by 0.75 eV or more, the one with the lower value had reached the higher measured carrier density in 26 of 26 p-type pairs, mostly against three oxides, and 36 of 47 n-type ones, and in wide gaps the limits can be too hopeful by 0.7 eV or more."}, "notes": ["The limits are from vacancies of Mg, Te and Se; interstitial Mg, Te and Se; the antisites Se on Mg, Te on Mg, Mg on Se and Mg on Te. Net charges are in brackets, with any spin. With its electrons paired, each is taken at its usual charges, or, if it has none, at growing charges of both signs, up to one that is too great for it, and beyond 4 only as far as its ions' full charges lead. Unpaired electrons are tried where one of those states has a level for them. A listed state needn't be the defect's stable one anywhere in the gap, and at a high charge may include carriers that the host traps beside it. The supercell has 48 atoms, and its images lie 11.6 Å apart. There, at one mean-value k-point, away from Γ, VASP relaxed 66 defect structures with PBEsol, and then, with r²SCAN+rVV10, each defect's best at each charge that it held. A relaxation stops, often at its first step in the second functional, once it is predicted to gain under 4 meV more in the first or 8 meV in the second, and that gain is counted. One that runs out of steps may have up to 50 meV left. The size correction (after Kumagai and Oba) uses a static permittivity of 7.0 to 7.1 by axis.", "A limit is the Fermi level at which the first of these native defects costs nothing, and says nothing of whether a dopant dissolves or is shallow.", "The remaining notes are on the crystal's structure and ground state.", "The gap in r²SCAN+rVV10 is typically 20 to 30% too narrow, by our tests.", "With spin–orbit coupling a gap in r²SCAN+rVV10 is usually too narrow, so it needn't be nearer the real one than the gap without."], "caution": "Some of these results are doubtful; see the notes after them.", "structure": {"cell": {"a": 6.189, "c": 12.314}, "sites": [["Mg", "8d", 0.2773, 0.25, 0.125], ["Te", "4a", 0, 0, 0], ["Se", "4b", 0, 0, 0.5]], "relaxed_in": "r²SCAN+rVV10", "starting_structure": "a calculated one from the Alexandria database"}, "values": {"host_band_gap_eV": 3.27, "p_type_limit_above_valence_band_eV": 0.36, "n_type_limit_below_conduction_band_eV": -0.41, "growth_for_these_limits": "the best for each doping"}, "ground_state": {"method": "r²SCAN+rVV10", "program": "our DFT code", "energy_above_hull_meV_per_atom": 22, "magnetic_order": "none"}, "notes_on_the_results": {"notes": ["Aligned by the mean electrostatic potential, HSE06's valence-band top lies 0.29 eV below r²SCAN+rVV10's, and its conduction-band bottom 0.01 eV below r²SCAN+rVV10's, whose gap is 2.98 eV with the supercell's settings. These values leave out spin–orbit coupling, which narrows the ground state's gap by 0.17 eV. The chemical potentials are bounded by the crystal's competing phases, calculated in our DFT code with r²SCAN+rVV10 at 0 K. Any lower form of its own formula is ignored. These energies put the crystal 22 meV per atom above its competing phases of other formulas, which is within the functional's error, so it is taken as level with them, which narrows the chemical potentials' range or fixes them.", "p-type limit: 0.36 eV, counted from the valence-band top into the gap. With the Fermi level there, interstitial Mg (2+) costs nothing. This is with chemical potentials, counted from the elements at 0 K, of −1.97 eV for Mg, −0.09 eV for Te and −0.98 eV for Se, in equilibrium with solid MgSe from the Materials Project, solid MgTe from the Materials Project and solid MgTe₂ from the Materials Project.", "In that growth, with the Fermi level at the valence-band top, the formation energies, in the order in which the donors would pin it, are −0.71 eV for interstitial Mg (2+), 0.47 eV for the Te vacancy (2+), 0.50 eV for the Se vacancy (2+), 0.50 eV for Te on Mg (2+), 0.93 eV for Te on Mg (3+, spin 1/2), 1.29 eV for Mg on Se (4+), 1.58 eV for Te on Mg (4+), 1.70 eV for Mg on Te (4+), 1.76 eV for Mg on Se (3+, spin 1/2), 2.32 eV for Mg on Te (3+, spin 1/2), 1.88 eV for Se on Mg (2+), 0.97 eV for Te on Mg (+, spin 1/2), 2.39 eV for Mg on Se (2+), 2.87 eV for Mg on Te (2+), 2.00 eV for interstitial Mg (+, spin 1/2), 2.08 eV for the Se vacancy (+, spin 1/2), 2.18 eV for Se on Mg (+, spin 1/2), 2.24 eV for the Te vacancy (+, spin 1/2), 4.53 eV for Mg on Se (+, spin 1/2) and 5.06 eV for Mg on Te (+, spin 1/2). Where a defect costs more at a greater charge, by these energies it never takes that charge with the Fermi level in the gap. Interstitial Mg (2+) has 2 Se at 2.57 Å and 2 Te at 2.72 Å.", "n-type limit: −0.41 eV, counted from the conduction-band bottom into the gap, and so inside the band. Only with the Fermi level there would the Mg vacancy (2−) cost nothing. In a gap this wide, the error in that edge leaves it open whether n-type doping is hindered. This is with chemical potentials, counted from the elements at 0 K, of 0.00 eV for Mg, −2.06 eV for Te and −2.95 eV for Se, in equilibrium with elemental Mg, solid MgSe from the Materials Project and solid MgTe from the Materials Project.", "In that growth, with the Fermi level at the conduction-band bottom, the formation energies, in the order in which the acceptors would pin it, are 0.81 eV for the Mg vacancy (2−), 2.01 eV for the Se vacancy (2−), 2.07 eV for the Te vacancy (2−), 3.13 eV for the Se vacancy (3−, spin 1/2), 3.22 eV for the Te vacancy (3−, spin 1/2), 5.40 eV for Se on Mg (4−), 2.70 eV for interstitial Se (2−), 1.48 eV for the Se vacancy (−, spin 1/2), 6.01 eV for Mg on Se (4−), 4.52 eV for Mg on Se (3−, spin 1/2), 6.30 eV for Mg on Te (4−), 4.72 eV for Mg on Te (3−, spin 1/2), 3.34 eV for interstitial Te (2−), 1.71 eV for the Te vacancy (−, spin 1/2), 5.30 eV for Se on Mg (3−, spin 1/2), 3.58 eV for Mg on Te (2−), 3.72 eV for Mg on Se (2−), 4.48 eV for Se on Mg (2−), 2.45 eV for the Mg vacancy (−, spin 1/2), 2.95 eV for Mg on Se (−, spin 1/2), 3.16 eV for Mg on Te (−, spin 1/2), 3.82 eV for interstitial Te (−, spin 1/2), 3.86 eV for interstitial Se (−, spin 1/2) and 5.59 eV for Se on Mg (−, spin 1/2). Where a defect costs more at a greater charge, by these energies it never takes that charge with the Fermi level in the gap. Around the Mg vacancy (2−), its 2 nearest Se (at first 2.58 Å away) move about 0.05 Å inwards, and its 2 nearest Te (at first 2.78 Å away) move about 0.15 Å inwards.", "HSE06 often falls short in a gap this wide. DD-RSH-CAM, a hybrid whose exact exchange follows the crystal's screening in r²SCAN, puts the band edges 4.0 eV apart, by our DFT code and without spin–orbit coupling. With its edges in place of HSE06's, the same defects would give a p-type limit of 0.75 eV and an n-type limit of −0.05 eV. In our tests on four oxides and nitrides, published n-type limits lay within about 0.2 eV of DD-RSH-CAM's, and three p-type ones between the two hybrids'.", "Se on Mg (4+) and Se on Mg (3+) are left out, since each doesn't hold that charge here, and takes electrons from the valence band or from distant atoms. Whether a defect holds a charge was tested only in PBEsol or r²SCAN, so a state that is left out might be held with the Fermi level between r²SCAN's band edge and HSE06's.", "The remaining notes are on the crystal's structure and ground state.", "An estimate puts this formula's other structure higher. It rests on a stored DFT result in our DFT code's r²SCAN, shifted by a fit to the scale of our DFT code's r²SCAN+rVV10. Only the shift depends on a structure that a learned potential relaxed."]}, "run_times": {"this_property": ["Our DFT code, r²SCAN single point, 2 runs (8 atoms): 7 s (36 k-points) and 9 s (144 k-points) on 4 vCPUs (AMD EPYC).", "Our DFT code, r²SCAN single point with band energies, 3 runs (8 atoms): from 10 s (36 k-points, bands at 9 k-points) to 12 s (36 k-points, bands at 49 k-points) on 4 vCPUs (AMD EPYC), summing to 33 s.", "Our DFT code, HSE06 single point with band energies (8 atoms, 3×3×3 k-mesh, bands at 2 k-points): 22 s on 16 vCPUs (AMD EPYC).", "Our DFT code, r²SCAN DFPT Γ-point phonons, permittivity and Born charges with their ground state (8 atoms, 36 k-points, further k-points of its own for the field's response): 87 s on 4 vCPUs (AMD EPYC).", "pydefect, finite-size charge corrections, 111 runs: 2 to 3 s each on 4 vCPUs, summing to 4.5 min.", "Our DFT code, r²SCAN DFPT permittivity and Born charges with their ground state (8 atoms, 75 k-points, further k-points of its own for the field's response): 12 s on 16 vCPUs (AMD EPYC).", "Our DFT code, RPA@r²SCAN dielectric matrix at one q-point with its ground state (8 atoms, 4 k-points, 984 empty bands, 150 eV screening cutoff): 17 s on 16 vCPUs (AMD EPYC).", "Our DFT code, DD-RSH-CAM single point (8 atoms, 75 k-points): 45 s on 16 vCPUs (AMD EPYC).", "Our DFT code, DD-RSH-CAM's screened stand-in single point with band energies (8 atoms, 75 k-points, bands at 2 k-points): 76 s on 16 vCPUs (AMD EPYC).", "Its runs, timed or not, include those on the perfect crystal, and any on an element, but not those behind its hull of competing phases."]}}